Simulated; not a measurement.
{"formula": "Na2CrTi2Se6", "space_group": "P-1", "property": "orbital make-up of the electronic states", "method": {"name": "r²SCAN, with Löwdin's projections of the states", "program": "our DFT code", "known_error": "In our tests on 61 crystals, our DFT code and VASP agreed within 0.05 eV on a centre and 1 point on a share nine times in ten, but another choice of orbitals often changes a share by 10 to 60% of itself, and typically moves a centre by 0.1 eV, or by 0.3 for an early metal's d and 0.7 for a metal's p."}, "notes": ["Our DFT code projects the states on free atoms' orbitals, made orthogonal by Löwdin's method, and our own script averages over energy, so counts and shares are approximate.", "A shell's centre is the mean energy of the middle 80% of its filled states, over all its element's atoms, and its marks are the means around their 10% and 90% points. Its count includes its share of the bonds, so a formally empty shell has one too.", "Energies are from the valence-band top, and states are counted down to −17 eV. A shell may have gaps between its marks, so its centre is a mean and needn't be a level. Weight in a distant band can pull a mark far out, and the centre too.", "The shares of the highest filled and the lowest empty state are means over any states that are degenerate with them. Those within 0.3 eV can differ, since a flatter band nearby can outweigh that state.", "The rest of the states lies in shells that aren't named, such as most elements' outer s, or in no orbital, as between the atoms. Most metals' empty p shells aren't projected on, so their neighbours' counts and shares take in part of that weight.", "These states are calculated without spin–orbit coupling, which would split Se 4p.", "The remaining notes are on the crystal's structure and ground state.", "r²SCAN can choose the wrong magnetic order, or give one to a crystal that really has none."], "caution": "The crystal's structure or ground state is in some doubt; see the notes after the results.", "values": {"filled_shells": {"Cr 3d": {"electrons_per_atom": 4.7, "centre_eV": -2.64, "lower_mark_eV": -5.0, "upper_mark_eV": -1.4}, "Ti 3d": {"electrons_per_atom": 2.6, "centre_eV": -2.78, "lower_mark_eV": null, "upper_mark_eV": -0.3}, "Se 4p": {"electrons_per_atom": 4.7, "centre_eV": -3.13, "lower_mark_eV": -4.8, "upper_mark_eV": -1.5}}, "shares_within_0.3_eV_of_the_valence_band_top_percent": {"Ti 3d": 77, "Se 4p": 17, "Cr 3d": 3, "the rest": 3}, "shares_within_0.3_eV_of_the_conduction_band_bottom_percent": {"Ti 3d": 74, "Cr 3d": 11, "Se 4p": 10, "the rest": 5}, "shares_of_the_highest_filled_state_percent": {"Ti 3d": 72, "Se 4p": 26, "Cr 3d": 1, "the rest": 2}, "shares_of_the_lowest_empty_state_percent": {"Ti 3d": 77, "Se 4p": 9, "Cr 3d": 8, "the rest": 7}, "other_spins_edge_below_the_valence_band_top_eV": 0.37, "other_spins_edge_above_the_conduction_band_bottom_eV": 0.05, "top_and_bottom_have_opposite_spins": false}, "structure": {"cell": {"a": 6.34, "b": 6.379, "c": 7.377, "alpha": 72.56, "beta": 82.29, "gamma": 60.4}, "sites": [["Na", "2i", 0.3287, 0.8255, 0.4984], ["Cr", "1a", 0, 0, 0], ["Ti", "2i", 0.3474, 0.3064, 0.0005], ["Se", "2i", 0.0024, 0.2603, 0.2024], ["Se", "2i", 0.3182, 0.0801, 0.7808], ["Se", "2i", 0.3329, 0.5965, 0.2024]], "relaxed_in": "r²SCAN", "starting_structure": "a calculated one from the Alexandria database"}, "ground_state": {"method": "r²SCAN", "program": "our DFT code", "energy_above_hull_meV_per_atom": 9, "magnetic_order": "ferromagnetic", "kind_of_order_is_decided_in_this_method": false}, "notes_on_the_results": {"notes": ["Part of Ti 3d lies far down, among the s bands, which pull its lower mark down to −6.7 eV, so that isn't given as a value.", "The remaining notes are on the crystal's structure and ground state.", "The crystal's relaxation began in space group C2/m with 11 atoms in the primitive cell, and didn't keep that symmetry.", "The magnetic order is undecided, since an order that lay near or below parallel spins in rougher runs has no final run on this structure.", "Without a U, the gap in r²SCAN of a compound with moments on an open d shell can be several times too narrow."]}, "run_times": {"this_property": ["Our DFT code, r²SCAN single point with density of states (22 atoms, 60 k-points, 432-point k-mesh for the density of states, spin-polarised): 27 min on 16 vCPUs (Intel Xeon)."]}}